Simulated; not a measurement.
{"formula": "Cd3BeS4", "space_group": "I-42m", "property": "infrared spectrum", "method": {"name": "r²SCAN, from the harmonic vibrations at Γ and the Born charges", "program": "dft", "known_error": "In our tests of r²SCAN on 200 measured infrared and Raman lines of 41 crystals, half of the frequencies were within 1.6% and nine in ten within 7%, soft ones worst, but no intensity was compared with a measurement."}, "notes": ["By symmetry, the optical modes are 2A1 + 2B1, seen in Raman spectra alone; 4B2 + 6E, seen in both Raman and infrared spectra; and A2, seen in neither.", "Only a few kinds of bond are examined in naming a mode's motion, so it may also stretch others.", "The lines are at their harmonic, transverse frequencies. Stability away from Γ wasn't calculated. Intensities are areas, averaged over directions and for a mole of the formula as it's written. A relative one has the largest as 100, and is null where symmetry forbids the line. Brackets give the direction of the field that is absorbed. Only the main shares of the kinetic energy are given.", "The remaining notes are on the crystal's structure and ground state.", "The gap in r²SCAN is typically 20 to 30% too narrow, by our tests."], "structure": {"cell": {"a": 5.634, "c": 11.119}, "sites": [["Cd", "2a", 0, 0, 0], ["Cd", "4d", 0, 0.5, 0.25], ["Be", "2b", 0, 0, 0.5], ["S", "8i", 0.2186, 0.2186, 0.3887]], "relaxed_in": "r²SCAN", "starting_structure": "a calculated one from the Alexandria database"}, "values": {"infrared_active_lines": 10, "strongest_line_cm-1": 471, "its_intensity_km_per_mol": 1221, "total_intensity_km_per_mol": 3082, "highest_polar_longitudinal_frequency_cm-1": 518, "lines": [{"frequency_cm-1": 63, "symmetry": "E (⊥ c)", "relative_intensity": 0, "raman_active": true, "kinetic_energy": "Cd 86%"}, {"frequency_cm-1": 71, "symmetry": "B1", "relative_intensity": null, "raman_active": true, "kinetic_energy": "Cd 91%"}, {"frequency_cm-1": 91, "symmetry": "B2 (∥ c)", "relative_intensity": 0, "raman_active": true, "kinetic_energy": "Cd 86%"}, {"frequency_cm-1": 100, "symmetry": "E (⊥ c)", "relative_intensity": 1, "raman_active": true, "kinetic_energy": "Cd 89%"}, {"frequency_cm-1": 203, "symmetry": "E (⊥ c)", "relative_intensity": 58, "raman_active": true, "kinetic_energy": "S 61%, Cd 33%", "motion": "shifts BeS₄ groups"}, {"frequency_cm-1": 214, "symmetry": "B2 (∥ c)", "relative_intensity": 31, "raman_active": true, "kinetic_energy": "S 59%, Cd 37%", "motion": "shifts BeS₄ groups"}, {"frequency_cm-1": 267, "symmetry": "E (⊥ c)", "relative_intensity": 0, "raman_active": true, "kinetic_energy": "S 87%", "motion": "turns BeS₄ groups"}, {"frequency_cm-1": 279, "symmetry": "B2 (∥ c)", "relative_intensity": 2, "raman_active": true, "kinetic_energy": "S 92%", "motion": "bends BeS₄ groups"}, {"frequency_cm-1": 279, "symmetry": "A2", "relative_intensity": null, "raman_active": false, "kinetic_energy": "S 100%", "motion": "turns BeS₄ groups"}, {"frequency_cm-1": 281, "symmetry": "A1", "relative_intensity": null, "raman_active": true, "kinetic_energy": "S 100%", "motion": "bends BeS₄ groups"}, {"frequency_cm-1": 287, "symmetry": "E (⊥ c)", "relative_intensity": 12, "raman_active": true, "kinetic_energy": "S 90%", "motion": "bends BeS₄ groups"}, {"frequency_cm-1": 317, "symmetry": "B1", "relative_intensity": null, "raman_active": true, "kinetic_energy": "S 91%", "motion": "bends BeS₄ groups"}, {"frequency_cm-1": 320, "symmetry": "A1", "relative_intensity": null, "raman_active": true, "kinetic_energy": "S 100%", "motion": "stretches Be–S symmetrically"}, {"frequency_cm-1": 471, "symmetry": "E (⊥ c)", "relative_intensity": 100, "raman_active": true, "kinetic_energy": "Be 88%", "motion": "stretches Be–S antisymmetrically"}, {"frequency_cm-1": 484, "symmetry": "B2 (∥ c)", "relative_intensity": 47, "raman_active": true, "kinetic_energy": "Be 88%", "motion": "stretches Be–S antisymmetrically"}]}, "ground_state": {"method": "r²SCAN", "program": "dft", "energy_above_hull_meV_per_atom": 32, "magnetic_order": "none"}, "notes_on_the_results": {"notes": ["The Born charges, as means over directions and each element's atoms, are 2.17 for Cd, 1.84 for Be and −2.09 for S."]}, "run_times": {"this_property": ["r²SCAN DFPT Γ-point phonons, permittivity and Born charges with their ground state (8 atoms, 5×5×5 k-mesh, further k-points of its own for the field's response): 28 s on 16 vCPUs (AMD EPYC)."]}}